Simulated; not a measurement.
{"series": "A molecule breaks one of a surface atom's bonds (the etchant: HF; the surface: α-quartz SiO₂(0001) with 9.7 geminal silanols per nm²; the site: 1; the bond: to *O (a back bond); the atom's end groups: F₃; the atom's bonds to the solid: 1; the earlier steps: 1 × HF)", "what_changes": "the proton's relay", "about": "These values are gathered from the members' own records, and the series may have further members that aren't given here. A pair of members is compared in the methods that have both. The methods disagree on it if two put it in opposite orders, each by more than any stated margin, and it's otherwise too close to tell if one is within that margin. Signs are counted likewise. A percentage is null where the mean size is within the margin. Agreement between methods doesn't show that they're right.", "quantities": [{"quantity": "the barrier from the lowest earlier minimum on the surface to the saddle, in eV", "methods_and_checks": [{"for": ["HF"], "about": "Plane-wave PAW DFT on slabs in the DFT code, with no zero-point terms. A learned potential proposed the structures, r²SCAN+rVV10 converged them, and any other method is a single point on those. Where 17 saddles from the same search were set against experiments, mostly for small molecules on silicon and metals, r²SCAN+rVV10's energy from the gas was off by 0.38 eV on average (70% of their mean size), and too low in 16. Against seven measured activation energies of eliminations from silanes, halodisilanes and germanes in the gas, r²SCAN+rVV10 with zero-point terms was off by 0.18 eV on average (8%), and missed our mark on the changes between like reactions (0.28 eV off, or about 100% of their mean size). On those molecules ωB97M-V (7%) and CCSD(T) (5%) met our marks. The highest step of one atom's removal didn't predict the measured activation energies of eight whole etches of Si and SiO₂, and missed our mark. Three of those, all by halogens or their atoms, had a stage for which no path to a stable product was found, and the other five were off by 0.8 eV on average (about 80%). RPBE has no dispersion term, so can put a state that dispersion binds, as it does a large adsorbed molecule, far too high. The methods' agreement is therefore also counted without it."}, {"for": ["H₂O", "NH₃", "a group of the surface", "iPrOH", "none"], "about": "Plane-wave PAW DFT on slabs in the DFT code, with no zero-point terms. A learned potential proposed the structures, r²SCAN+rVV10 converged them, and any other method is a single point on those. Where 17 saddles from the same search were set against experiments, mostly for small molecules on silicon and metals, r²SCAN+rVV10's energy from the gas was off by 0.38 eV on average (70% of their mean size), and too low in 16. Against seven measured activation energies of eliminations from silanes, halodisilanes and germanes in the gas, r²SCAN+rVV10 with zero-point terms was off by 0.18 eV on average (8%), and missed our mark on the changes between like reactions (0.28 eV off, or about 100% of their mean size). On those molecules ωB97M-V (7%) and CCSD(T) (5%) met our marks. The highest step of one atom's removal didn't predict the measured activation energies of eight whole etches of Si and SiO₂, and missed our mark. Three of those, all by halogens or their atoms, had a stage for which no path to a stable product was found, and the other five were off by 0.8 eV on average (about 80%). RPBE has no dispersion term, so can put a state that dispersion binds, as it does a large adsorbed molecule, far too high. The methods' agreement is therefore also counted without it. A value “on a cluster” is a hybrid's on the slab, corrected to the named method on a cluster that is cut from it, and so isn't independent of that hybrid's."}], "members": [{"member": "HF", "note": "Its own record lists a doubt. Its path starts after some of the surface's atoms have changed their bonds, whose barrier wasn't calculated.", "r²SCAN+rVV10": 0.81, "HSE06-D3(BJ)": 0.96, "rev-vdW-DF2": 0.88, "RPBE": 1.24, "ωB97M-V": 0.98}, {"member": "H₂O", "note": "Its own record lists a doubt.", "r²SCAN+rVV10": 1.1, "CCSD(T) on a cluster": 1.14, "HSE06-D3(BJ)": 1.27, "rev-vdW-DF2": 1.22, "RPBE": 1.89, "ωB97M-V": 1.09}, {"member": "NH₃", "note": "Its own record lists a doubt. In its adsorbed complex a proton is shared or has passed to a base.", "r²SCAN+rVV10": 1.33, "CCSD(T) on a cluster": 1.19, "HSE06-D3(BJ)": 1.46, "rev-vdW-DF2": 1.35, "RPBE": 1.3, "ωB97M-V": 1.25}, {"member": "a group of the surface", "note": "Its own record lists a doubt. It counts from an adsorbed form off the path, and 0.47 eV of it in r²SCAN+rVV10 is only the rise from there to the path's start.", "r²SCAN+rVV10": 1.06, "CCSD(T) on a cluster": 1.3, "HSE06-D3(BJ)": 1.18, "rev-vdW-DF2": 1.09, "RPBE": 1.43, "ωB97M-V": 1.14}, {"member": "iPrOH", "r²SCAN+rVV10": 1.07, "CCSD(T) on a cluster": 1.31, "HSE06-D3(BJ)": 1.34, "rev-vdW-DF2": 1.29, "RPBE": 2.09, "ωB97M-V": 1.16}, {"member": "none", "note": "Its own record lists a doubt. It counts from an adsorbed form off the path, and 1.08 eV of it in r²SCAN+rVV10 is only the rise from there to the path's start.", "r²SCAN+rVV10": 1.55, "CCSD(T) on a cluster": 1.83, "HSE06-D3(BJ)": 1.63, "rev-vdW-DF2": 1.59, "RPBE": 1.93, "ωB97M-V": 1.68}], "agreement": {"margin": 0.03, "all methods but RPBE and CCSD(T) on a cluster": {"on_each_member's_sign": {"agree": 6, "disagree": 0}, "on_each_pair's_order": {"agree": 12, "disagree": 1, "too_close_to_tell": 2}}, "all methods": {"on_each_member's_sign": {"agree": 6, "disagree": 0}, "on_each_pair's_order": {"agree": 8, "disagree": 5, "too_close_to_tell": 2}}, "HSE06-D3(BJ) against r²SCAN+rVV10": {"on_each_member's_sign": {"agree": 6, "disagree": 0}, "on_each_pair's_order": {"agree": 13, "disagree": 0, "too_close_to_tell": 2}, "mean_difference": 0.153, "mean_absolute_difference_as_percent_of_the_mean_size": 13.3, "mean_absolute_difference_in_changes_between_members_as_percent_of_their_mean_size": 24.7}, "rev-vdW-DF2 against r²SCAN+rVV10": {"on_each_member's_sign": {"agree": 6, "disagree": 0}, "on_each_pair's_order": {"agree": 13, "disagree": 0, "too_close_to_tell": 2}, "mean_difference": 0.0833, "mean_absolute_difference_as_percent_of_the_mean_size": 7.2, "mean_absolute_difference_in_changes_between_members_as_percent_of_their_mean_size": 28.6}, "ωB97M-V against r²SCAN+rVV10": {"on_each_member's_sign": {"agree": 6, "disagree": 0}, "on_each_pair's_order": {"agree": 12, "disagree": 1, "too_close_to_tell": 2}, "mean_difference": 0.0633, "mean_absolute_difference_as_percent_of_the_mean_size": 8.1, "mean_absolute_difference_in_changes_between_members_as_percent_of_their_mean_size": 37.0}, "RPBE against r²SCAN+rVV10": {"on_each_member's_sign": {"agree": 6, "disagree": 0}, "on_each_pair's_order": {"agree": 9, "disagree": 4, "too_close_to_tell": 2}, "mean_difference": 0.493, "mean_absolute_difference_as_percent_of_the_mean_size": 43.6, "mean_absolute_difference_in_changes_between_members_as_percent_of_their_mean_size": 144.5}, "CCSD(T) on a cluster against r²SCAN+rVV10": {"on_each_member's_sign": {"agree": 5, "disagree": 0}, "on_each_pair's_order": {"agree": 5, "disagree": 3, "too_close_to_tell": 2}, "mean_difference": 0.132, "mean_absolute_difference_as_percent_of_the_mean_size": 15.4, "mean_absolute_difference_in_changes_between_members_as_percent_of_their_mean_size": 83.9}}}, {"quantity": "the largest rise on the whole way from the reactants to the products, any desorption included, in eV", "methods_and_checks": [{"for": ["HF"], "about": "Plane-wave PAW DFT on slabs in the DFT code, with no zero-point terms. A learned potential proposed the structures, r²SCAN+rVV10 converged them, and any other method is a single point on those. Where 17 saddles from the same search were set against experiments, mostly for small molecules on silicon and metals, r²SCAN+rVV10's energy from the gas was off by 0.38 eV on average (70% of their mean size), and too low in 16. Against seven measured activation energies of eliminations from silanes, halodisilanes and germanes in the gas, r²SCAN+rVV10 with zero-point terms was off by 0.18 eV on average (8%), and missed our mark on the changes between like reactions (0.28 eV off, or about 100% of their mean size). On those molecules ωB97M-V (7%) and CCSD(T) (5%) met our marks. The highest step of one atom's removal didn't predict the measured activation energies of eight whole etches of Si and SiO₂, and missed our mark. Three of those, all by halogens or their atoms, had a stage for which no path to a stable product was found, and the other five were off by 0.8 eV on average (about 80%). RPBE has no dispersion term, so can put a state that dispersion binds, as it does a large adsorbed molecule, far too high. The methods' agreement is therefore also counted without it."}, {"for": ["H₂O", "NH₃", "a group of the surface", "iPrOH", "none"], "about": "Plane-wave PAW DFT on slabs in the DFT code, with no zero-point terms. A learned potential proposed the structures, r²SCAN+rVV10 converged them, and any other method is a single point on those. Where 17 saddles from the same search were set against experiments, mostly for small molecules on silicon and metals, r²SCAN+rVV10's energy from the gas was off by 0.38 eV on average (70% of their mean size), and too low in 16. Against seven measured activation energies of eliminations from silanes, halodisilanes and germanes in the gas, r²SCAN+rVV10 with zero-point terms was off by 0.18 eV on average (8%), and missed our mark on the changes between like reactions (0.28 eV off, or about 100% of their mean size). On those molecules ωB97M-V (7%) and CCSD(T) (5%) met our marks. The highest step of one atom's removal didn't predict the measured activation energies of eight whole etches of Si and SiO₂, and missed our mark. Three of those, all by halogens or their atoms, had a stage for which no path to a stable product was found, and the other five were off by 0.8 eV on average (about 80%). RPBE has no dispersion term, so can put a state that dispersion binds, as it does a large adsorbed molecule, far too high. The methods' agreement is therefore also counted without it. A value “on a cluster” is a hybrid's on the slab, corrected to the named method on a cluster that is cut from it, and so isn't independent of that hybrid's."}], "members": [{"member": "HF", "note": "Its own record lists a doubt. Its path starts after some of the surface's atoms have changed their bonds, whose barrier wasn't calculated. It includes the relay's own desorption.", "r²SCAN+rVV10": 0.96, "HSE06-D3(BJ)": 0.96, "rev-vdW-DF2": 0.88, "RPBE": 1.24, "ωB97M-V": 0.98}, {"member": "H₂O", "note": "Its own record lists a doubt. It includes the relay's own desorption.", "r²SCAN+rVV10": 1.21, "CCSD(T) on a cluster": 1.14, "HSE06-D3(BJ)": 1.27, "rev-vdW-DF2": 1.22, "RPBE": 1.89, "ωB97M-V": 1.09}, {"member": "NH₃", "note": "Its own record lists a doubt. In its adsorbed complex a proton is shared or has passed to a base. It includes the relay's own desorption.", "r²SCAN+rVV10": 1.7, "CCSD(T) on a cluster": 1.31, "HSE06-D3(BJ)": 1.48, "rev-vdW-DF2": 1.35, "RPBE": 1.3, "ωB97M-V": 1.52}, {"member": "a group of the surface", "note": "Its own record lists a doubt. It counts from an adsorbed form off the path, and 0.47 eV of it in r²SCAN+rVV10 is only the rise from there to the path's start.", "r²SCAN+rVV10": 1.06, "CCSD(T) on a cluster": 1.3, "HSE06-D3(BJ)": 1.18, "rev-vdW-DF2": 1.09, "RPBE": 1.43, "ωB97M-V": 1.14}, {"member": "iPrOH", "note": "It includes the relay's own desorption.", "r²SCAN+rVV10": 1.28, "CCSD(T) on a cluster": 1.31, "HSE06-D3(BJ)": 1.34, "rev-vdW-DF2": 1.29, "RPBE": 2.09, "ωB97M-V": 1.17}, {"member": "none", "note": "Its own record lists a doubt. It counts from an adsorbed form off the path, and 1.08 eV of it in r²SCAN+rVV10 is only the rise from there to the path's start.", "r²SCAN+rVV10": 1.55, "CCSD(T) on a cluster": 1.83, "HSE06-D3(BJ)": 1.63, "rev-vdW-DF2": 1.59, "RPBE": 1.93, "ωB97M-V": 1.68}], "agreement": {"margin": 0.03, "all methods but RPBE and CCSD(T) on a cluster": {"on_each_member's_sign": {"agree": 6, "disagree": 0}, "on_each_pair's_order": {"agree": 12, "disagree": 2, "too_close_to_tell": 1}}, "all methods": {"on_each_member's_sign": {"agree": 6, "disagree": 0}, "on_each_pair's_order": {"agree": 8, "disagree": 6, "too_close_to_tell": 1}}, "HSE06-D3(BJ) against r²SCAN+rVV10": {"on_each_member's_sign": {"agree": 6, "disagree": 0}, "on_each_pair's_order": {"agree": 14, "disagree": 1}, "mean_difference": 0.0167, "mean_absolute_difference_as_percent_of_the_mean_size": 7.0, "mean_absolute_difference_in_changes_between_members_as_percent_of_their_mean_size": 37.0}, "rev-vdW-DF2 against r²SCAN+rVV10": {"on_each_member's_sign": {"agree": 6, "disagree": 0}, "on_each_pair's_order": {"agree": 14, "disagree": 1}, "mean_difference": -0.0567, "mean_absolute_difference_as_percent_of_the_mean_size": 6.7, "mean_absolute_difference_in_changes_between_members_as_percent_of_their_mean_size": 43.5}, "ωB97M-V against r²SCAN+rVV10": {"on_each_member's_sign": {"agree": 6, "disagree": 0}, "on_each_pair's_order": {"agree": 12, "disagree": 2, "too_close_to_tell": 1}, "mean_difference": -0.03, "mean_absolute_difference_as_percent_of_the_mean_size": 8.2, "mean_absolute_difference_in_changes_between_members_as_percent_of_their_mean_size": 43.5}, "RPBE against r²SCAN+rVV10": {"on_each_member's_sign": {"agree": 6, "disagree": 0}, "on_each_pair's_order": {"agree": 10, "disagree": 5}, "mean_difference": 0.353, "mean_absolute_difference_as_percent_of_the_mean_size": 37.6, "mean_absolute_difference_in_changes_between_members_as_percent_of_their_mean_size": 138.5}, "CCSD(T) on a cluster against r²SCAN+rVV10": {"on_each_member's_sign": {"agree": 5, "disagree": 0}, "on_each_pair's_order": {"agree": 5, "disagree": 2, "too_close_to_tell": 3}, "mean_difference": 0.018, "mean_absolute_difference_as_percent_of_the_mean_size": 14.9, "mean_absolute_difference_in_changes_between_members_as_percent_of_their_mean_size": 101.9}}}, {"quantity": "the saddle's energy from the gas, in eV", "methods_and_checks": [{"for": ["HF"], "about": "Plane-wave PAW DFT on slabs in the DFT code, with no zero-point terms. A learned potential proposed the structures, r²SCAN+rVV10 converged them, and any other method is a single point on those. Where 17 saddles from the same search were set against experiments, mostly for small molecules on silicon and metals, r²SCAN+rVV10's energy from the gas was off by 0.38 eV on average (70% of their mean size), and too low in 16. Against seven measured activation energies of eliminations from silanes, halodisilanes and germanes in the gas, r²SCAN+rVV10 with zero-point terms was off by 0.18 eV on average (8%), and missed our mark on the changes between like reactions (0.28 eV off, or about 100% of their mean size). On those molecules ωB97M-V (7%) and CCSD(T) (5%) met our marks. The highest step of one atom's removal didn't predict the measured activation energies of eight whole etches of Si and SiO₂, and missed our mark. Three of those, all by halogens or their atoms, had a stage for which no path to a stable product was found, and the other five were off by 0.8 eV on average (about 80%). RPBE has no dispersion term, so can put a state that dispersion binds, as it does a large adsorbed molecule, far too high. The methods' agreement is therefore also counted without it."}, {"for": ["H₂O", "NH₃", "a group of the surface", "iPrOH", "none"], "about": "Plane-wave PAW DFT on slabs in the DFT code, with no zero-point terms. A learned potential proposed the structures, r²SCAN+rVV10 converged them, and any other method is a single point on those. Where 17 saddles from the same search were set against experiments, mostly for small molecules on silicon and metals, r²SCAN+rVV10's energy from the gas was off by 0.38 eV on average (70% of their mean size), and too low in 16. Against seven measured activation energies of eliminations from silanes, halodisilanes and germanes in the gas, r²SCAN+rVV10 with zero-point terms was off by 0.18 eV on average (8%), and missed our mark on the changes between like reactions (0.28 eV off, or about 100% of their mean size). On those molecules ωB97M-V (7%) and CCSD(T) (5%) met our marks. The highest step of one atom's removal didn't predict the measured activation energies of eight whole etches of Si and SiO₂, and missed our mark. Three of those, all by halogens or their atoms, had a stage for which no path to a stable product was found, and the other five were off by 0.8 eV on average (about 80%). RPBE has no dispersion term, so can put a state that dispersion binds, as it does a large adsorbed molecule, far too high. The methods' agreement is therefore also counted without it. A value “on a cluster” is a hybrid's on the slab, corrected to the named method on a cluster that is cut from it, and so isn't independent of that hybrid's."}], "members": [{"member": "HF", "note": "Its own record lists a doubt. Its path starts after some of the surface's atoms have changed their bonds, whose barrier wasn't calculated.", "r²SCAN+rVV10": -0.36, "HSE06-D3(BJ)": -0.04, "rev-vdW-DF2": -0.13, "RPBE": 0.91, "ωB97M-V": 0.01}, {"member": "H₂O", "note": "Its own record lists a doubt.", "r²SCAN+rVV10": -0.29, "CCSD(T) on a cluster": 0.15, "HSE06-D3(BJ)": 0.04, "rev-vdW-DF2": -0.02, "RPBE": 1.19, "ωB97M-V": -0.02}, {"member": "NH₃", "note": "Its own record lists a doubt. In its adsorbed complex a proton is shared or has passed to a base.", "r²SCAN+rVV10": -0.59, "CCSD(T) on a cluster": -0.35, "HSE06-D3(BJ)": -0.26, "rev-vdW-DF2": -0.33, "RPBE": 0.58, "ωB97M-V": -0.44}, {"member": "a group of the surface", "note": "Its own record lists a doubt.", "r²SCAN+rVV10": 0.37, "CCSD(T) on a cluster": 0.67, "HSE06-D3(BJ)": 0.59, "rev-vdW-DF2": 0.5, "RPBE": 1.06, "ωB97M-V": 0.52}, {"member": "iPrOH", "r²SCAN+rVV10": -0.43, "CCSD(T) on a cluster": -0.02, "HSE06-D3(BJ)": -0.06, "rev-vdW-DF2": -0.12, "RPBE": 1.47, "ωB97M-V": -0.18}, {"member": "none", "note": "Its own record lists a doubt.", "r²SCAN+rVV10": 0.87, "CCSD(T) on a cluster": 1.2, "HSE06-D3(BJ)": 1.04, "rev-vdW-DF2": 1.0, "RPBE": 1.56, "ωB97M-V": 1.06}], "agreement": {"margin": 0.03, "all methods but RPBE and CCSD(T) on a cluster": {"on_each_member's_sign": {"agree": 4, "disagree": 1, "too_close_to_tell": 1}, "on_each_pair's_order": {"agree": 13, "disagree": 0, "too_close_to_tell": 2}}, "all methods": {"on_each_member's_sign": {"agree": 2, "disagree": 4}, "on_each_pair's_order": {"agree": 10, "disagree": 4, "too_close_to_tell": 1}}, "HSE06-D3(BJ) against r²SCAN+rVV10": {"on_each_member's_sign": {"agree": 5, "disagree": 1}, "on_each_pair's_order": {"agree": 14, "disagree": 0, "too_close_to_tell": 1}, "mean_difference": 0.29, "mean_absolute_difference_as_percent_of_the_mean_size": 59.8, "mean_absolute_difference_in_changes_between_members_as_percent_of_their_mean_size": 13.7}, "rev-vdW-DF2 against r²SCAN+rVV10": {"on_each_member's_sign": {"agree": 5, "disagree": 0, "too_close_to_tell": 1}, "on_each_pair's_order": {"agree": 14, "disagree": 0, "too_close_to_tell": 1}, "mean_difference": 0.222, "mean_absolute_difference_as_percent_of_the_mean_size": 45.7, "mean_absolute_difference_in_changes_between_members_as_percent_of_their_mean_size": 13.8}, "ωB97M-V against r²SCAN+rVV10": {"on_each_member's_sign": {"agree": 4, "disagree": 0, "too_close_to_tell": 2}, "on_each_pair's_order": {"agree": 14, "disagree": 0, "too_close_to_tell": 1}, "mean_difference": 0.23, "mean_absolute_difference_as_percent_of_the_mean_size": 47.4, "mean_absolute_difference_in_changes_between_members_as_percent_of_their_mean_size": 15.6}, "RPBE against r²SCAN+rVV10": {"on_each_member's_sign": {"agree": 2, "disagree": 4}, "on_each_pair's_order": {"agree": 11, "disagree": 4}, "mean_difference": 1.2, "mean_absolute_difference_as_percent_of_the_mean_size": 247.4, "mean_absolute_difference_in_changes_between_members_as_percent_of_their_mean_size": 87.2}, "CCSD(T) on a cluster against r²SCAN+rVV10": {"on_each_member's_sign": {"agree": 3, "disagree": 1, "too_close_to_tell": 1}, "on_each_pair's_order": {"agree": 10, "disagree": 0}, "mean_difference": 0.344, "mean_absolute_difference_as_percent_of_the_mean_size": 67.5, "mean_absolute_difference_in_changes_between_members_as_percent_of_their_mean_size": 13.7}}}, {"quantity": "the adsorption energy, in eV", "methods_and_checks": [{"for": ["HF"], "about": "Plane-wave PAW DFT on slabs in the DFT code, with no zero-point terms. A learned potential proposed the structures, r²SCAN+rVV10 converged them, and any other method is a single point on those. Where 17 saddles from the same search were set against experiments, mostly for small molecules on silicon and metals, r²SCAN+rVV10's energy from the gas was off by 0.38 eV on average (70% of their mean size), and too low in 16. Against seven measured activation energies of eliminations from silanes, halodisilanes and germanes in the gas, r²SCAN+rVV10 with zero-point terms was off by 0.18 eV on average (8%), and missed our mark on the changes between like reactions (0.28 eV off, or about 100% of their mean size). On those molecules ωB97M-V (7%) and CCSD(T) (5%) met our marks. The highest step of one atom's removal didn't predict the measured activation energies of eight whole etches of Si and SiO₂, and missed our mark. Three of those, all by halogens or their atoms, had a stage for which no path to a stable product was found, and the other five were off by 0.8 eV on average (about 80%). RPBE has no dispersion term, so can put a state that dispersion binds, as it does a large adsorbed molecule, far too high. The methods' agreement is therefore also counted without it."}, {"for": ["H₂O", "NH₃", "a group of the surface", "iPrOH", "none"], "about": "Plane-wave PAW DFT on slabs in the DFT code, with no zero-point terms. A learned potential proposed the structures, r²SCAN+rVV10 converged them, and any other method is a single point on those. Where 17 saddles from the same search were set against experiments, mostly for small molecules on silicon and metals, r²SCAN+rVV10's energy from the gas was off by 0.38 eV on average (70% of their mean size), and too low in 16. Against seven measured activation energies of eliminations from silanes, halodisilanes and germanes in the gas, r²SCAN+rVV10 with zero-point terms was off by 0.18 eV on average (8%), and missed our mark on the changes between like reactions (0.28 eV off, or about 100% of their mean size). On those molecules ωB97M-V (7%) and CCSD(T) (5%) met our marks. The highest step of one atom's removal didn't predict the measured activation energies of eight whole etches of Si and SiO₂, and missed our mark. Three of those, all by halogens or their atoms, had a stage for which no path to a stable product was found, and the other five were off by 0.8 eV on average (about 80%). RPBE has no dispersion term, so can put a state that dispersion binds, as it does a large adsorbed molecule, far too high. The methods' agreement is therefore also counted without it. A value “on a cluster” is a hybrid's on the slab, corrected to the named method on a cluster that is cut from it, and so isn't independent of that hybrid's."}], "members": [{"member": "HF", "note": "Its own record lists a doubt. Its path starts after some of the surface's atoms have changed their bonds, whose barrier wasn't calculated.", "r²SCAN+rVV10": -1.18, "HSE06-D3(BJ)": -1.0, "rev-vdW-DF2": -1.01, "RPBE": -0.34, "ωB97M-V": -0.97}, {"member": "H₂O", "note": "Its own record lists a doubt.", "r²SCAN+rVV10": -1.2, "CCSD(T) on a cluster": -0.99, "HSE06-D3(BJ)": -1.1, "rev-vdW-DF2": -1.09, "RPBE": -0.7, "ωB97M-V": -1.01}, {"member": "NH₃", "note": "Its own record lists a doubt. In its adsorbed complex a proton is shared or has passed to a base.", "r²SCAN+rVV10": -1.46, "CCSD(T) on a cluster": -1.06, "HSE06-D3(BJ)": -1.35, "rev-vdW-DF2": -1.39, "RPBE": -0.67, "ωB97M-V": -1.18}, {"member": "a group of the surface", "note": "Its own record lists a doubt.", "r²SCAN+rVV10": -0.68, "CCSD(T) on a cluster": -0.63, "HSE06-D3(BJ)": -0.59, "rev-vdW-DF2": -0.59, "RPBE": -0.37, "ωB97M-V": -0.62}, {"member": "iPrOH", "r²SCAN+rVV10": -1.5, "CCSD(T) on a cluster": -1.33, "HSE06-D3(BJ)": -1.39, "rev-vdW-DF2": -1.41, "RPBE": -0.62, "ωB97M-V": -1.34}, {"member": "none", "note": "Its own record lists a doubt.", "r²SCAN+rVV10": -0.68, "CCSD(T) on a cluster": -0.63, "HSE06-D3(BJ)": -0.59, "rev-vdW-DF2": -0.59, "RPBE": -0.37, "ωB97M-V": -0.62}], "agreement": {"margin": 0.03, "all methods but RPBE and CCSD(T) on a cluster": {"on_each_member's_sign": {"agree": 6, "disagree": 0}, "on_each_pair's_order": {"agree": 12, "disagree": 0, "too_close_to_tell": 3}}, "all methods": {"on_each_member's_sign": {"agree": 6, "disagree": 0}, "on_each_pair's_order": {"agree": 8, "disagree": 2, "too_close_to_tell": 5}}, "HSE06-D3(BJ) against r²SCAN+rVV10": {"on_each_member's_sign": {"agree": 6, "disagree": 0}, "on_each_pair's_order": {"agree": 13, "disagree": 0, "too_close_to_tell": 2}, "mean_difference": 0.113, "mean_absolute_difference_as_percent_of_the_mean_size": 10.1, "mean_absolute_difference_in_changes_between_members_as_percent_of_their_mean_size": 8.0}, "rev-vdW-DF2 against r²SCAN+rVV10": {"on_each_member's_sign": {"agree": 6, "disagree": 0}, "on_each_pair's_order": {"agree": 12, "disagree": 0, "too_close_to_tell": 3}, "mean_difference": 0.103, "mean_absolute_difference_as_percent_of_the_mean_size": 9.3, "mean_absolute_difference_in_changes_between_members_as_percent_of_their_mean_size": 8.7}, "ωB97M-V against r²SCAN+rVV10": {"on_each_member's_sign": {"agree": 6, "disagree": 0}, "on_each_pair's_order": {"agree": 13, "disagree": 0, "too_close_to_tell": 2}, "mean_difference": 0.16, "mean_absolute_difference_as_percent_of_the_mean_size": 14.3, "mean_absolute_difference_in_changes_between_members_as_percent_of_their_mean_size": 24.5}, "RPBE against r²SCAN+rVV10": {"on_each_member's_sign": {"agree": 6, "disagree": 0}, "on_each_pair's_order": {"agree": 8, "disagree": 2, "too_close_to_tell": 5}, "mean_difference": 0.605, "mean_absolute_difference_as_percent_of_the_mean_size": 54.2, "mean_absolute_difference_in_changes_between_members_as_percent_of_their_mean_size": 73.2}, "CCSD(T) on a cluster against r²SCAN+rVV10": {"on_each_member's_sign": {"agree": 5, "disagree": 0}, "on_each_pair's_order": {"agree": 9, "disagree": 0, "too_close_to_tell": 1}, "mean_difference": 0.176, "mean_absolute_difference_as_percent_of_the_mean_size": 15.9, "mean_absolute_difference_in_changes_between_members_as_percent_of_their_mean_size": 35.5}}}, {"quantity": "the reaction energy, in eV", "methods_and_checks": [{"for": ["HF"], "about": "Plane-wave PAW DFT on slabs in the DFT code, with no zero-point terms. A learned potential proposed the structures, r²SCAN+rVV10 converged them, and any other method is a single point on those. Where 17 saddles from the same search were set against experiments, mostly for small molecules on silicon and metals, r²SCAN+rVV10's energy from the gas was off by 0.38 eV on average (70% of their mean size), and too low in 16. Against seven measured activation energies of eliminations from silanes, halodisilanes and germanes in the gas, r²SCAN+rVV10 with zero-point terms was off by 0.18 eV on average (8%), and missed our mark on the changes between like reactions (0.28 eV off, or about 100% of their mean size). On those molecules ωB97M-V (7%) and CCSD(T) (5%) met our marks. The highest step of one atom's removal didn't predict the measured activation energies of eight whole etches of Si and SiO₂, and missed our mark. Three of those, all by halogens or their atoms, had a stage for which no path to a stable product was found, and the other five were off by 0.8 eV on average (about 80%). RPBE has no dispersion term, so can put a state that dispersion binds, as it does a large adsorbed molecule, far too high. The methods' agreement is therefore also counted without it. A relay comes back unchanged, so it can't change this energy. Any differences here only show which forms of the surface and the product each case's search found."}, {"for": ["H₂O", "NH₃", "a group of the surface", "iPrOH", "none"], "about": "Plane-wave PAW DFT on slabs in the DFT code, with no zero-point terms. A learned potential proposed the structures, r²SCAN+rVV10 converged them, and any other method is a single point on those. Where 17 saddles from the same search were set against experiments, mostly for small molecules on silicon and metals, r²SCAN+rVV10's energy from the gas was off by 0.38 eV on average (70% of their mean size), and too low in 16. Against seven measured activation energies of eliminations from silanes, halodisilanes and germanes in the gas, r²SCAN+rVV10 with zero-point terms was off by 0.18 eV on average (8%), and missed our mark on the changes between like reactions (0.28 eV off, or about 100% of their mean size). On those molecules ωB97M-V (7%) and CCSD(T) (5%) met our marks. The highest step of one atom's removal didn't predict the measured activation energies of eight whole etches of Si and SiO₂, and missed our mark. Three of those, all by halogens or their atoms, had a stage for which no path to a stable product was found, and the other five were off by 0.8 eV on average (about 80%). RPBE has no dispersion term, so can put a state that dispersion binds, as it does a large adsorbed molecule, far too high. The methods' agreement is therefore also counted without it. A value “on a cluster” is a hybrid's on the slab, corrected to the named method on a cluster that is cut from it, and so isn't independent of that hybrid's. A relay comes back unchanged, so it can't change this energy. Any differences here only show which forms of the surface and the product each case's search found."}], "members": [{"member": "HF", "note": "Its own record lists a doubt. Its path starts after some of the surface's atoms have changed their bonds, whose barrier wasn't calculated.", "r²SCAN+rVV10": -0.22, "HSE06-D3(BJ)": -0.24, "rev-vdW-DF2": -0.38, "RPBE": -1.08, "ωB97M-V": -0.17}, {"member": "H₂O", "note": "Its own record lists a doubt.", "r²SCAN+rVV10": -0.22, "CCSD(T) on a cluster": -0.23, "HSE06-D3(BJ)": -0.24, "rev-vdW-DF2": -0.38, "RPBE": -1.08, "ωB97M-V": -0.17}, {"member": "NH₃", "note": "Its own record lists a doubt. In its adsorbed complex a proton is shared or has passed to a base.", "r²SCAN+rVV10": -0.22, "CCSD(T) on a cluster": -0.23, "HSE06-D3(BJ)": -0.24, "rev-vdW-DF2": -0.38, "RPBE": -1.08, "ωB97M-V": -0.17}, {"member": "a group of the surface", "note": "Its own record lists a doubt.", "r²SCAN+rVV10": -0.22, "CCSD(T) on a cluster": -0.23, "HSE06-D3(BJ)": -0.24, "rev-vdW-DF2": -0.38, "RPBE": -1.08, "ωB97M-V": -0.17}, {"member": "iPrOH", "r²SCAN+rVV10": -0.22, "CCSD(T) on a cluster": -0.22, "HSE06-D3(BJ)": -0.24, "rev-vdW-DF2": -0.38, "RPBE": -1.08, "ωB97M-V": -0.17}, {"member": "none", "note": "Its own record lists a doubt.", "r²SCAN+rVV10": -0.22, "CCSD(T) on a cluster": -0.23, "HSE06-D3(BJ)": -0.24, "rev-vdW-DF2": -0.38, "RPBE": -1.08, "ωB97M-V": -0.17}], "agreement": {"margin": 0.03, "all methods but RPBE and CCSD(T) on a cluster": {"on_each_member's_sign": {"agree": 6, "disagree": 0}, "on_each_pair's_order": {"agree": 0, "disagree": 0, "too_close_to_tell": 15}}, "all methods": {"on_each_member's_sign": {"agree": 6, "disagree": 0}, "on_each_pair's_order": {"agree": 0, "disagree": 0, "too_close_to_tell": 15}}, "HSE06-D3(BJ) against r²SCAN+rVV10": {"on_each_member's_sign": {"agree": 6, "disagree": 0}, "on_each_pair's_order": {"agree": 0, "disagree": 0, "too_close_to_tell": 15}, "mean_difference": -0.02, "mean_absolute_difference_as_percent_of_the_mean_size": 9.1, "mean_absolute_difference_in_changes_between_members_as_percent_of_their_mean_size": null}, "rev-vdW-DF2 against r²SCAN+rVV10": {"on_each_member's_sign": {"agree": 6, "disagree": 0}, "on_each_pair's_order": {"agree": 0, "disagree": 0, "too_close_to_tell": 15}, "mean_difference": -0.16, "mean_absolute_difference_as_percent_of_the_mean_size": 72.7, "mean_absolute_difference_in_changes_between_members_as_percent_of_their_mean_size": null}, "ωB97M-V against r²SCAN+rVV10": {"on_each_member's_sign": {"agree": 6, "disagree": 0}, "on_each_pair's_order": {"agree": 0, "disagree": 0, "too_close_to_tell": 15}, "mean_difference": 0.05, "mean_absolute_difference_as_percent_of_the_mean_size": 22.7, "mean_absolute_difference_in_changes_between_members_as_percent_of_their_mean_size": null}, "RPBE against r²SCAN+rVV10": {"on_each_member's_sign": {"agree": 6, "disagree": 0}, "on_each_pair's_order": {"agree": 0, "disagree": 0, "too_close_to_tell": 15}, "mean_difference": -0.86, "mean_absolute_difference_as_percent_of_the_mean_size": 390.9, "mean_absolute_difference_in_changes_between_members_as_percent_of_their_mean_size": null}, "CCSD(T) on a cluster against r²SCAN+rVV10": {"on_each_member's_sign": {"agree": 5, "disagree": 0}, "on_each_pair's_order": {"agree": 0, "disagree": 0, "too_close_to_tell": 10}, "mean_difference": -0.008, "mean_absolute_difference_as_percent_of_the_mean_size": 3.6, "mean_absolute_difference_in_changes_between_members_as_percent_of_their_mean_size": null}}}]}